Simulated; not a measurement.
{"material": "amorphous Ti₀.₆Zr₀.₄O₂ on 4H-SiC", "family": "amorphous insulators on GaN and silicon carbide", "design": {"channel": "4H-SiC", "host": "Ti", "guest": "Zr", "share": 0.4, "nitrogen": 0}, "what": "one periodic stack of amorphous Ti₀.₆Zr₀.₄O₂ and 4H-SiC(0001), with two interfaces", "formula": "Ti19Zr13C120H24O76Si120", "method": "Quenched from the melt with the learned potential PET-MAD, and partly relaxed in r²SCAN with the channel's inner planes held. The barriers use this stack's line-up, HSE06 edges for the channel, and dielectric-dependent PBE0 edges for the vibrating glass. The channel is two mirrored halves, whose backs are capped with hydrogen and face each other across a gap.", "check_against_measurements": {"summary": "Barriers for holes were compared with 18 photoemission values from three groups, mostly of simple oxides on GaN. A change of insulator within one group's values was 0.63 eV off, against 1.03 eV for predicting no change, but among the metal oxides alone it was hardly better than predicting no change. Barriers for electrons failed the same check (1.6 eV off, no better than no change), and oxynitrides, the interface's own dipole and the other properties are unchecked.", "properties": {"barrier for holes": {"bar": "missed, with an error in a change of 0.63 eV, where 0.5 was allowed and predicting no change gives 1.03", "least_change_taken_as_resolved": "0.65 eV"}}, "failed": {"barrier for electrons": "an error in a change of 1.63 eV, against a bar of 0.50 and 1.60 for predicting no change"}}, "known_limit": "Against 12 measured cases on GaN and SiC, ten of this method's conduction edges were within about 0.8 eV, as often high as low. MgO's was about 3 eV too low, and that of an oxide of Al and Ti 1.5 eV too high. So a change in the barrier for electrons between insulators was no better than predicting none.", "caveats": ["By our own rule, a cell is partly crystallised if its cations' strongest Bragg peak is over half a perfect crystal's. Glassy ones have 0.15 to 0.4 of it, and some lie between.", "The hybrid's gaps of these glasses can miss those of real films by about 2 eV either way. Silica's is 9.9 eV against a measured 8.9 (Afanas'ev and Stesmans, 2000), and MgO's barriers on GaN are 2.3 eV for holes and 0.1 for electrons, against a measured 1.2 and 2.8 (Supardan and colleagues, 2019)."], "quench_ps": 14.1, "partly_crystallised": false, "strongest_bragg_peak_of_the_cations": 0.381, "barriers_ev": {"electrons": -0.299, "holes": 2.133}, "r2scan_gap_at_one_k_point_ev": 1.723, "largest_force_left_ev_angstrom": 0.062, "structure_from_learned_potential": {"lattice_angstrom": [[9.228, 5.328, 0.0], [-9.228, 5.328, 0.0], [0.0, 0.0, 43.613]], "sites_fractional": [["Si", 0.998, 0.5042, 0.629], ["Si", 0.1674, 0.8386, 0.6288], ["Si", 0.9987, 0.0006, 0.6296], ["Si", 0.1666, 0.338, 0.6288], ["Si", 0.3301, 0.6683, 0.6283], ["Si", 0.3319, 0.1708, 0.627], ["Si", 0.4999, 0.5017, 0.6273], ["Si", 0.6705, 0.8347, 0.6289], ["Si", 0.5033, 0.0074, 0.6297], ["Si", 0.6658, 0.336, 0.6268], ["Si", 0.8325, 0.6682, 0.6269], ["Si", 0.8384, 0.17, 0.63], ["C", 0.1642, 0.67, 0.6141], ["C", 0.335, 0.0037, 0.6141], ["C", 0.1633, 0.1688, 0.6142], ["C", 0.3327, 0.5025, 0.6137], ["C", 0.5011, 0.8367, 0.6159], ["C", 0.4993, 0.3345, 0.6129], ["C", 0.6663, 0.6677, 0.6132], ["C", 0.8349, 0.0031, 0.6144], ["C", 0.6709, 0.1702, 0.6146], ["C", 0.8333, 0.502, 0.6133], ["C", 1.0, 0.8363, 0.614], ["C", 0.0009, 0.3385, 0.6146], ["Si", 0.1658, 0.667, 0.5709], ["Si", 0.3338, 0.0005, 0.5709], ["Si", 0.1654, 0.1668, 0.5708], ["Si", 0.3329, 0.5002, 0.5706], ["Si", 0.5003, 0.8341, 0.5715], ["Si", 0.4998, 0.3333, 0.5702], ["Si", 0.6665, 0.6669, 0.5704], ["Si", 0.8339, 0.0007, 0.5711], ["Si", 0.6676, 0.1669, 0.571], ["Si", 0.8337, 0.5003, 0.5703], ["Si", 0.0, 0.8342, 0.5708], ["Si", 0.0, 0.3342, 0.5711], ["C", 0.1667, 0.5, 0.5563], ["C", 0.3333, 0.8333, 0.5563], ["C", 0.1667, 1.0, 0.5563], ["C", 0.3333, 0.3333, 0.5563], ["C", 0.5, 0.6667, 0.5563], ["C", 0.5, 0.1667, 0.5563], ["C", 0.6667, 0.5, 0.5563], ["C", 0.8333, 0.8333, 0.5563], ["C", 0.6667, 1.0, 0.5563], ["C", 0.8333, 0.3333, 0.5563], ["C", 0.0, 0.6667, 0.5563], ["C", 0.0, 0.1667, 0.5563], ["Si", 0.1667, 0.5, 0.5129], ["Si", 0.3333, 0.8333, 0.5129], ["Si", 0.1667, 1.0, 0.5129], ["Si", 0.3333, 0.3333, 0.5129], ["Si", 0.5, 0.6667, 0.5129], ["Si", 0.5, 0.1667, 0.5129], ["Si", 0.6667, 0.5, 0.5129], ["Si", 0.8333, 0.8333, 0.5129], ["Si", 0.6667, 1.0, 0.5129], ["Si", 0.8333, 0.3333, 0.5129], ["Si", 0.0, 0.6667, 0.5129], ["Si", 0.0, 0.1667, 0.5129], ["C", 0.1667, 0.6667, 0.4984], ["C", 0.3333, 0.0, 0.4984], ["C", 0.1667, 0.1667, 0.4984], ["C", 0.3333, 0.5, 0.4984], ["C", 0.5, 0.8333, 0.4984], ["C", 0.5, 0.3333, 0.4984], ["C", 0.6667, 0.6667, 0.4984], ["C", 0.8333, 0.0, 0.4984], ["C", 0.6667, 0.1667, 0.4984], ["C", 0.8333, 0.5, 0.4984], ["C", 0.0, 0.8333, 0.4984], ["C", 0.0, 0.3333, 0.4984], ["Si", 0.1667, 0.6667, 0.4551], ["Si", 0.3333, 0.0, 0.4551], ["Si", 0.1667, 0.1667, 0.4551], ["Si", 0.3333, 0.5, 0.4551], ["Si", 0.5, 0.8333, 0.4551], ["Si", 0.5, 0.3333, 0.4551], ["Si", 0.6667, 0.6667, 0.4551], ["Si", 0.8333, 0.0, 0.4551], ["Si", 0.6667, 0.1667, 0.4551], ["Si", 0.8333, 0.5, 0.4551], ["Si", 0.0, 0.8333, 0.4551], ["Si", 0.0, 0.3333, 0.4551], ["C", 1.0, 0.5, 0.4408], ["C", 0.1667, 0.8333, 0.4408], ["C", 0.0, 0.0, 0.4408], ["C", 0.1667, 0.3333, 0.4408], ["C", 0.3333, 0.6667, 0.4408], ["C", 0.3333, 0.1667, 0.4408], ["C", 0.5, 0.5, 0.4408], ["C", 0.6667, 0.8333, 0.4408], ["C", 0.5, 1.0, 0.4408], ["C", 0.6667, 0.3333, 0.4408], ["C", 0.8333, 0.6667, 0.4408], ["C", 0.8333, 0.1667, 0.4408], ["Si", 1.0, 0.5, 0.3974], ["Si", 0.1667, 0.8333, 0.3974], ["Si", 0.0, 0.0, 0.3974], ["Si", 0.1667, 0.3333, 0.3974], ["Si", 0.3333, 0.6667, 0.3974], ["Si", 0.3333, 0.1667, 0.3974], ["Si", 0.5, 0.5, 0.3974], ["Si", 0.6667, 0.8333, 0.3974], ["Si", 0.5, 1.0, 0.3974], ["Si", 0.6667, 0.3333, 0.3974], ["Si", 0.8333, 0.6667, 0.3974], ["Si", 0.8333, 0.1667, 0.3974], ["C", 0.1667, 0.6667, 0.383], ["C", 0.3333, 0.0, 0.383], ["C", 0.1667, 0.1667, 0.383], ["C", 0.3333, 0.5, 0.383], ["C", 0.5, 0.8333, 0.383], ["C", 0.5, 0.3333, 0.383], ["C", 0.6667, 0.6667, 0.383], ["C", 0.8333, 0.0, 0.383], ["C", 0.6667, 0.1667, 0.383], ["C", 0.8333, 0.5, 0.383], ["C", 0.0, 0.8333, 0.383], ["C", 0.0, 0.3333, 0.383], ["H", 0.1667, 0.6667, 0.3584], ["H", 0.3333, 0.0, 0.3584], ["H", 0.1667, 0.1667, 0.3584], ["H", 0.3333, 0.5, 0.3584], ["H", 0.5, 0.8333, 0.3584], ["H", 0.5, 0.3333, 0.3584], ["H", 0.6667, 0.6667, 0.3584], ["H", 0.8333, 0.0, 0.3584], ["H", 0.6667, 0.1667, 0.3584], ["H", 0.8333, 0.5, 0.3584], ["H", 0.0, 0.8333, 0.3584], ["H", 0.0, 0.3333, 0.3584], ["Si", 0.9965, 0.4996, 0.0013], ["Si", 0.1697, 0.8414, 0.9986], ["Si", 0.0008, 0.0025, 0.9998], ["Si", 0.1686, 0.3355, 0.0001], ["Si", 0.3282, 0.6648, 0.9991], ["Si", 0.3354, 0.1712, 0.9999], ["Si", 0.5006, 0.5008, 0.9989], ["Si", 0.6653, 0.8332, 0.9989], ["Si", 0.4993, 0.9995, 0.9987], ["Si", 0.6685, 0.3335, 0.0008], ["Si", 0.835, 0.6687, 0.9987], ["Si", 0.8307, 0.1641, 0.0005], ["C", 0.1644, 0.6696, 0.0136], ["C", 0.336, 0.0041, 0.0139], ["C", 0.1676, 0.169, 0.0144], ["C", 0.3339, 0.5013, 0.014], ["C", 0.4972, 0.8316, 0.0133], ["C", 0.502, 0.3358, 0.0141], ["C", 0.6674, 0.6676, 0.013], ["C", 0.8323, 0.9992, 0.0142], ["C", 0.6657, 0.1649, 0.0145], ["C", 0.8327, 0.5022, 0.0148], ["C", 0.0006, 0.8355, 0.0136], ["C", 0.9995, 0.3323, 0.0142], ["Si", 0.1664, 0.6677, 0.0573], ["Si", 0.334, 0.0007, 0.0573], ["Si", 0.1669, 0.1671, 0.0577], ["Si", 0.3336, 0.5004, 0.0575], ["Si", 0.4993, 0.8329, 0.0571], ["Si", 0.5003, 0.3338, 0.0575], ["Si", 0.6668, 0.6668, 0.057], ["Si", 0.833, 0.9997, 0.0576], ["Si", 0.6662, 0.1659, 0.0577], ["Si", 0.8332, 0.5008, 0.0579], ["Si", 0.0001, 0.8336, 0.0572], ["Si", 0.9999, 0.3328, 0.0578], ["C", 0.1667, 0.5, 0.072], ["C", 0.3333, 0.8333, 0.072], ["C", 0.1667, 1.0, 0.072], ["C", 0.3333, 0.3333, 0.072], ["C", 0.5, 0.6667, 0.072], ["C", 0.5, 0.1667, 0.072], ["C", 0.6667, 0.5, 0.072], ["C", 0.8333, 0.8333, 0.072], ["C", 0.6667, 1.0, 0.072], ["C", 0.8333, 0.3333, 0.072], ["C", 0.0, 0.6667, 0.072], ["C", 0.0, 0.1667, 0.072], ["Si", 0.1667, 0.5, 0.1155], ["Si", 0.3333, 0.8333, 0.1155], ["Si", 0.1667, 1.0, 0.1155], ["Si", 0.3333, 0.3333, 0.1155], ["Si", 0.5, 0.6667, 0.1155], ["Si", 0.5, 0.1667, 0.1155], ["Si", 0.6667, 0.5, 0.1155], ["Si", 0.8333, 0.8333, 0.1155], ["Si", 0.6667, 1.0, 0.1155], ["Si", 0.8333, 0.3333, 0.1155], ["Si", 0.0, 0.6667, 0.1155], ["Si", 0.0, 0.1667, 0.1155], ["C", 0.1667, 0.6667, 0.1299], ["C", 0.3333, 0.0, 0.1299], ["C", 0.1667, 0.1667, 0.1299], ["C", 0.3333, 0.5, 0.1299], ["C", 0.5, 0.8333, 0.1299], ["C", 0.5, 0.3333, 0.1299], ["C", 0.6667, 0.6667, 0.1299], ["C", 0.8333, 0.0, 0.1299], ["C", 0.6667, 0.1667, 0.1299], ["C", 0.8333, 0.5, 0.1299], ["C", 0.0, 0.8333, 0.1299], ["C", 0.0, 0.3333, 0.1299], ["Si", 0.1667, 0.6667, 0.1732], ["Si", 0.3333, 0.0, 0.1732], ["Si", 0.1667, 0.1667, 0.1732], ["Si", 0.3333, 0.5, 0.1732], ["Si", 0.5, 0.8333, 0.1732], ["Si", 0.5, 0.3333, 0.1732], ["Si", 0.6667, 0.6667, 0.1732], ["Si", 0.8333, 0.0, 0.1732], ["Si", 0.6667, 0.1667, 0.1732], ["Si", 0.8333, 0.5, 0.1732], ["Si", 0.0, 0.8333, 0.1732], ["Si", 0.0, 0.3333, 0.1732], ["C", 1.0, 0.5, 0.1875], ["C", 0.1667, 0.8333, 0.1875], ["C", 0.0, 0.0, 0.1875], ["C", 0.1667, 0.3333, 0.1875], ["C", 0.3333, 0.6667, 0.1875], ["C", 0.3333, 0.1667, 0.1875], ["C", 0.5, 0.5, 0.1875], ["C", 0.6667, 0.8333, 0.1875], ["C", 0.5, 1.0, 0.1875], ["C", 0.6667, 0.3333, 0.1875], ["C", 0.8333, 0.6667, 0.1875], ["C", 0.8333, 0.1667, 0.1875], ["Si", 1.0, 0.5, 0.2309], ["Si", 0.1667, 0.8333, 0.2309], ["Si", 0.0, 0.0, 0.2309], ["Si", 0.1667, 0.3333, 0.2309], ["Si", 0.3333, 0.6667, 0.2309], ["Si", 0.3333, 0.1667, 0.2309], ["Si", 0.5, 0.5, 0.2309], ["Si", 0.6667, 0.8333, 0.2309], ["Si", 0.5, 1.0, 0.2309], ["Si", 0.6667, 0.3333, 0.2309], ["Si", 0.8333, 0.6667, 0.2309], ["Si", 0.8333, 0.1667, 0.2309], ["C", 0.1667, 0.6667, 0.2454], ["C", 0.3333, 0.0, 0.2454], ["C", 0.1667, 0.1667, 0.2454], ["C", 0.3333, 0.5, 0.2454], ["C", 0.5, 0.8333, 0.2454], ["C", 0.5, 0.3333, 0.2454], ["C", 0.6667, 0.6667, 0.2454], ["C", 0.8333, 0.0, 0.2454], ["C", 0.6667, 0.1667, 0.2454], ["C", 0.8333, 0.5, 0.2454], ["C", 0.0, 0.8333, 0.2454], ["C", 0.0, 0.3333, 0.2454], ["H", 0.1667, 0.6667, 0.2699], ["H", 0.3333, 0.0, 0.2699], ["H", 0.1667, 0.1667, 0.2699], ["H", 0.3333, 0.5, 0.2699], ["H", 0.5, 0.8333, 0.2699], ["H", 0.5, 0.3333, 0.2699], ["H", 0.6667, 0.6667, 0.2699], ["H", 0.8333, 0.0, 0.2699], ["H", 0.6667, 0.1667, 0.2699], ["H", 0.8333, 0.5, 0.2699], ["H", 0.0, 0.8333, 0.2699], ["H", 0.0, 0.3333, 0.2699], ["O", 0.887, 0.4381, 0.8227], ["O", 0.7405, 0.1075, 0.78], ["Zr", 0.8066, 0.8062, 0.6995], ["O", 0.681, 0.1746, 0.9119], ["Zr", 0.0795, 0.5202, 0.7622], ["O", 0.067, 0.8626, 0.9052], ["O", 0.6869, 0.3321, 0.9639], ["O", 0.497, 0.422, 0.7321], ["O", 0.0281, 0.3585, 0.7188], ["O", 0.7176, 0.8937, 0.8356], ["O", 0.7569, 0.6941, 0.8909], ["Zr", 0.4799, 0.6005, 0.7495], ["O", 0.9019, 0.542, 0.7686], ["O", 0.4787, 0.493, 0.888], ["Zr", 0.6441, 0.975, 0.9322], ["O", 0.2127, 0.4068, 0.8367], ["O", 0.9863, 0.5067, 0.6677], ["O", 0.606, 0.3907, 0.8516], ["O", 0.4922, 0.4892, 0.6642], ["Ti", 0.6445, 0.5781, 0.8603], ["O", 0.0949, 0.6374, 0.915], ["O", 0.1625, 0.1832, 0.7125], ["Ti", 0.6717, 0.7571, 0.8059], ["O", 0.5918, 0.0157, 0.7271], ["O", 0.3295, 0.5157, 0.7126], ["O", 0.3212, 0.1793, 0.6643], ["Ti", 0.8114, 0.4888, 0.6894], ["O", 0.29, 0.7122, 0.8668], ["O", 0.3881, 0.1057, 0.7153], ["Ti", 0.2985, 0.8764, 0.8058], ["O", 0.2762, 0.5052, 0.7725], ["Ti", 0.0054, 0.9659, 0.766], ["Zr", 0.3436, 0.5548, 0.8657], ["Ti", 0.2138, 0.3461, 0.7985], ["O", 0.6382, 0.5992, 0.7758], ["O", 0.3327, 0.9442, 0.8953], ["Ti", 0.1584, 0.0367, 0.8263], ["O", 0.3438, 0.0619, 0.7972], ["Zr", 0.8894, 0.6667, 0.9176], ["O", 0.0168, 0.8927, 0.7264], ["Zr", 0.3715, 0.371, 0.927], ["O", 0.6267, 0.3017, 0.7904], ["Zr", 0.3608, 0.3537, 0.6964], ["O", 0.1633, 0.6849, 0.7936], ["O", 0.8217, 0.8965, 0.7773], ["Ti", 0.1788, 0.534, 0.6946], ["O", 0.5508, 0.7898, 0.7779], ["O", 0.5164, 0.0342, 0.6666], ["O", 0.5235, 0.6262, 0.8369], ["Zr", 0.2486, 0.0221, 0.9281], ["Ti", 0.8452, 0.2613, 0.8093], ["Ti", 0.6045, 0.2713, 0.8863], ["O", 0.1182, 0.1347, 0.7908], ["O", 0.3049, 0.1769, 0.845], ["Ti", 0.4714, 0.2552, 0.8165], ["O", 0.8708, 0.1825, 0.8435], ["O", 0.2981, 0.6449, 0.9619], ["O", 0.0452, 0.8606, 0.7913], ["Zr", 0.9613, 0.6508, 0.8183], ["O", 0.3347, 0.1825, 0.9623], ["O", 0.8602, 0.1746, 0.6674], ["Ti", 0.5636, 0.1346, 0.7035], ["O", 0.9848, 0.3383, 0.9187], ["O", 0.5057, 0.996, 0.961], ["O", 0.6671, 0.347, 0.6645], ["O", 0.9738, 0.6486, 0.8647], ["O", 0.8422, 0.6696, 0.9611], ["Ti", 0.4596, 0.9309, 0.8667], ["O", 0.6957, 0.83, 0.6652], ["O", 0.1704, 0.3409, 0.9616], ["O", 0.7135, 0.3326, 0.7191], ["O", 0.8248, 0.1568, 0.9617], ["Ti", 0.8518, 0.0201, 0.8611], ["O", 0.184, 0.1742, 0.913], ["O", 0.843, 0.0302, 0.9049], ["O", 0.5517, 0.1291, 0.8566], ["Ti", 0.1514, 0.764, 0.8814], ["O", 0.9996, 0.9936, 0.668], ["Ti", 0.9895, 0.1913, 0.6996], ["O", 0.1711, 0.8579, 0.6659], ["O", 0.831, 0.6599, 0.6645], ["O", 0.7828, 0.6729, 0.8256], ["O", 0.6648, 0.8436, 0.9615], ["O", 0.984, 0.4817, 0.9636], ["Zr", 0.0095, 0.164, 0.9325], ["O", 0.1834, 0.8702, 0.9616], ["O", 0.7878, 0.6039, 0.7175], ["O", 0.6353, 0.7647, 0.7245], ["Zr", 0.6872, 0.4511, 0.7566], ["O", 0.1622, 0.6407, 0.7239], ["O", 0.4515, 0.237, 0.9086], ["Zr", 0.185, 0.005, 0.6963], ["O", 0.3013, 0.6553, 0.6649], ["O", 0.5612, 0.881, 0.891], ["Ti", 0.6941, 0.9644, 0.7537], ["O", 0.0071, 0.0077, 0.8502], ["O", 0.1812, 0.8665, 0.8389], ["Ti", 0.1484, 0.5218, 0.9359], ["O", 0.4487, 0.8898, 0.8243], ["O", 0.1652, 0.3446, 0.6668], ["O", 0.8653, 0.0307, 0.7235], ["O", 0.016, 0.3282, 0.787], ["O", 0.3946, 0.3515, 0.7974], ["O", 0.7763, 0.442, 0.9069], ["Ti", 0.8146, 0.3315, 0.9354], ["O", 0.0057, 0.0175, 0.9625], ["O", 0.4919, 0.4922, 0.9614], ["O", 0.2613, 0.4803, 0.9089]]}, "structure_after_r2scan": {"lattice_angstrom": [[9.228, 5.328, 0.0], [-9.228, 5.328, 0.0], [0.0, 0.0, 43.613]], "sites_fractional": [["Si", 0.9986, 0.5018, 0.6287], ["Si", 0.1676, 0.8367, 0.6288], ["Si", 0.9988, 0.9986, 0.6297], ["Si", 0.1669, 0.3365, 0.6286], ["Si", 0.3306, 0.667, 0.6284], ["Si", 0.3329, 0.1688, 0.6272], ["Si", 0.5002, 0.5006, 0.6272], ["Si", 0.6709, 0.8326, 0.6292], ["Si", 0.5038, 0.0052, 0.6298], ["Si", 0.6655, 0.3348, 0.6264], ["Si", 0.8329, 0.6664, 0.6268], ["Si", 0.8384, 0.168, 0.63], ["C", 0.1648, 0.6686, 0.6143], ["C", 0.3356, 0.0021, 0.6144], ["C", 0.1643, 0.1673, 0.6146], ["C", 0.3331, 0.5016, 0.6138], ["C", 0.5016, 0.835, 0.6162], ["C", 0.499, 0.3333, 0.6129], ["C", 0.6667, 0.6665, 0.6133], ["C", 0.8347, 0.0012, 0.6146], ["C", 0.6708, 0.1687, 0.6148], ["C", 0.8339, 0.5007, 0.6133], ["C", 0.0002, 0.8346, 0.6141], ["C", 0.0009, 0.3363, 0.6146], ["Si", 0.1658, 0.6668, 0.5709], ["Si", 0.3339, 0.0002, 0.5709], ["Si", 0.1655, 0.1665, 0.5709], ["Si", 0.333, 0.5001, 0.5706], ["Si", 0.5004, 0.8337, 0.5716], ["Si", 0.4996, 0.333, 0.5701], ["Si", 0.6666, 0.6667, 0.5704], ["Si", 0.8338, 0.0003, 0.5711], ["Si", 0.6677, 0.1666, 0.571], ["Si", 0.8338, 0.5001, 0.5702], ["Si", 1.0, 0.8338, 0.5708], ["Si", 0.0, 0.3338, 0.571], ["C", 0.1667, 0.5, 0.5563], ["C", 0.3333, 0.8333, 0.5563], ["C", 0.1667, 1.0, 0.5563], ["C", 0.3333, 0.3333, 0.5563], ["C", 0.5, 0.6667, 0.5563], ["C", 0.5, 0.1667, 0.5563], ["C", 0.6667, 0.5, 0.5563], ["C", 0.8333, 0.8333, 0.5563], ["C", 0.6667, 1.0, 0.5563], ["C", 0.8333, 0.3333, 0.5563], ["C", 0.0, 0.6667, 0.5563], ["C", 0.0, 0.1667, 0.5563], ["Si", 0.1667, 0.5, 0.5129], ["Si", 0.3333, 0.8333, 0.5129], ["Si", 0.1667, 1.0, 0.5129], ["Si", 0.3333, 0.3333, 0.5129], ["Si", 0.5, 0.6667, 0.5129], ["Si", 0.5, 0.1667, 0.5129], ["Si", 0.6667, 0.5, 0.5129], ["Si", 0.8333, 0.8333, 0.5129], ["Si", 0.6667, 1.0, 0.5129], ["Si", 0.8333, 0.3333, 0.5129], ["Si", 0.0, 0.6667, 0.5129], ["Si", 0.0, 0.1667, 0.5129], ["C", 0.1667, 0.6667, 0.4984], ["C", 0.3333, 0.0, 0.4984], ["C", 0.1667, 0.1667, 0.4984], ["C", 0.3333, 0.5, 0.4984], ["C", 0.5, 0.8333, 0.4984], ["C", 0.5, 0.3333, 0.4984], ["C", 0.6667, 0.6667, 0.4984], ["C", 0.8333, 0.0, 0.4984], ["C", 0.6667, 0.1667, 0.4984], ["C", 0.8333, 0.5, 0.4984], ["C", 0.0, 0.8333, 0.4984], ["C", 0.0, 0.3333, 0.4984], ["Si", 0.1667, 0.6667, 0.4551], ["Si", 0.3333, 0.0, 0.4551], ["Si", 0.1667, 0.1667, 0.4551], ["Si", 0.3333, 0.5, 0.4551], ["Si", 0.5, 0.8333, 0.4551], ["Si", 0.5, 0.3333, 0.4551], ["Si", 0.6667, 0.6667, 0.4551], ["Si", 0.8333, 0.0, 0.4551], ["Si", 0.6667, 0.1667, 0.4551], ["Si", 0.8333, 0.5, 0.4551], ["Si", 0.0, 0.8333, 0.4551], ["Si", 0.0, 0.3333, 0.4551], ["C", 1.0, 0.5, 0.4408], ["C", 0.1667, 0.8333, 0.4408], ["C", 0.0, 0.0, 0.4408], ["C", 0.1667, 0.3333, 0.4408], ["C", 0.3333, 0.6667, 0.4408], ["C", 0.3333, 0.1667, 0.4408], ["C", 0.5, 0.5, 0.4408], ["C", 0.6667, 0.8333, 0.4408], ["C", 0.5, 1.0, 0.4408], ["C", 0.6667, 0.3333, 0.4408], ["C", 0.8333, 0.6667, 0.4408], ["C", 0.8333, 0.1667, 0.4408], ["Si", 1.0, 0.5, 0.3974], ["Si", 0.1667, 0.8333, 0.3974], ["Si", 0.0, 0.0, 0.3974], ["Si", 0.1667, 0.3333, 0.3974], ["Si", 0.3333, 0.6667, 0.3974], ["Si", 0.3333, 0.1667, 0.3974], ["Si", 0.5, 0.5, 0.3974], ["Si", 0.6667, 0.8333, 0.3974], ["Si", 0.5, 1.0, 0.3974], ["Si", 0.6667, 0.3333, 0.3974], ["Si", 0.8333, 0.6667, 0.3974], ["Si", 0.8333, 0.1667, 0.3974], ["C", 0.1667, 0.6667, 0.383], ["C", 0.3333, 0.0, 0.383], ["C", 0.1667, 0.1667, 0.383], ["C", 0.3333, 0.5, 0.383], ["C", 0.5, 0.8333, 0.383], ["C", 0.5, 0.3333, 0.383], ["C", 0.6667, 0.6667, 0.383], ["C", 0.8333, 0.0, 0.383], ["C", 0.6667, 0.1667, 0.383], ["C", 0.8333, 0.5, 0.383], ["C", 0.0, 0.8333, 0.383], ["C", 0.0, 0.3333, 0.383], ["H", 0.1667, 0.6667, 0.3584], ["H", 0.3333, 0.0, 0.3584], ["H", 0.1667, 0.1667, 0.3584], ["H", 0.3333, 0.5, 0.3584], ["H", 0.5, 0.8333, 0.3584], ["H", 0.5, 0.3333, 0.3584], ["H", 0.6667, 0.6667, 0.3584], ["H", 0.8333, 0.0, 0.3584], ["H", 0.6667, 0.1667, 0.3584], ["H", 0.8333, 0.5, 0.3584], ["H", 0.0, 0.8333, 0.3584], ["H", 0.0, 0.3333, 0.3584], ["Si", 0.996, 0.4964, 0.0014], ["Si", 0.1685, 0.8375, 0.9993], ["Si", 0.9994, 0.9992, 0.0006], ["Si", 0.1675, 0.332, 0.0006], ["Si", 0.3274, 0.6616, 0.9995], ["Si", 0.3348, 0.1677, 0.0003], ["Si", 0.4994, 0.4976, 0.9993], ["Si", 0.6643, 0.8305, 0.9993], ["Si", 0.4988, 0.9969, 0.999], ["Si", 0.6682, 0.3308, 0.0009], ["Si", 0.8347, 0.6658, 0.9988], ["Si", 0.8298, 0.1611, 0.0006], ["C", 0.1637, 0.6665, 0.0138], ["C", 0.3353, 0.001, 0.0141], ["C", 0.1672, 0.1661, 0.0147], ["C", 0.3333, 0.4987, 0.0143], ["C", 0.4963, 0.829, 0.0135], ["C", 0.5016, 0.3331, 0.0142], ["C", 0.6668, 0.665, 0.0129], ["C", 0.8312, 0.9966, 0.0145], ["C", 0.6651, 0.1626, 0.0146], ["C", 0.8324, 0.4998, 0.0148], ["C", 0.9997, 0.8325, 0.0139], ["C", 0.9985, 0.3296, 0.0144], ["Si", 0.1661, 0.667, 0.0574], ["Si", 0.3339, 0.0003, 0.0574], ["Si", 0.1669, 0.1666, 0.0578], ["Si", 0.3335, 0.4999, 0.0576], ["Si", 0.499, 0.8323, 0.0572], ["Si", 0.5003, 0.3333, 0.0576], ["Si", 0.6667, 0.6663, 0.057], ["Si", 0.8327, 0.9993, 0.0577], ["Si", 0.666, 0.1654, 0.0577], ["Si", 0.8331, 0.5004, 0.0578], ["Si", 0.9998, 0.8329, 0.0573], ["Si", 0.9996, 0.3322, 0.0578], ["C", 0.1667, 0.5, 0.072], ["C", 0.3333, 0.8333, 0.072], ["C", 0.1667, 1.0, 0.072], ["C", 0.3333, 0.3333, 0.072], ["C", 0.5, 0.6667, 0.072], ["C", 0.5, 0.1667, 0.072], ["C", 0.6667, 0.5, 0.072], ["C", 0.8333, 0.8333, 0.072], ["C", 0.6667, 1.0, 0.072], ["C", 0.8333, 0.3333, 0.072], ["C", 0.0, 0.6667, 0.072], ["C", 0.0, 0.1667, 0.072], ["Si", 0.1667, 0.5, 0.1155], ["Si", 0.3333, 0.8333, 0.1155], ["Si", 0.1667, 1.0, 0.1155], ["Si", 0.3333, 0.3333, 0.1155], ["Si", 0.5, 0.6667, 0.1155], ["Si", 0.5, 0.1667, 0.1155], ["Si", 0.6667, 0.5, 0.1155], ["Si", 0.8333, 0.8333, 0.1155], ["Si", 0.6667, 1.0, 0.1155], ["Si", 0.8333, 0.3333, 0.1155], ["Si", 0.0, 0.6667, 0.1155], ["Si", 0.0, 0.1667, 0.1155], ["C", 0.1667, 0.6667, 0.1299], ["C", 0.3333, 0.0, 0.1299], ["C", 0.1667, 0.1667, 0.1299], ["C", 0.3333, 0.5, 0.1299], ["C", 0.5, 0.8333, 0.1299], ["C", 0.5, 0.3333, 0.1299], ["C", 0.6667, 0.6667, 0.1299], ["C", 0.8333, 0.0, 0.1299], ["C", 0.6667, 0.1667, 0.1299], ["C", 0.8333, 0.5, 0.1299], ["C", 0.0, 0.8333, 0.1299], ["C", 0.0, 0.3333, 0.1299], ["Si", 0.1667, 0.6667, 0.1732], ["Si", 0.3333, 0.0, 0.1732], ["Si", 0.1667, 0.1667, 0.1732], ["Si", 0.3333, 0.5, 0.1732], ["Si", 0.5, 0.8333, 0.1732], ["Si", 0.5, 0.3333, 0.1732], ["Si", 0.6667, 0.6667, 0.1732], ["Si", 0.8333, 0.0, 0.1732], ["Si", 0.6667, 0.1667, 0.1732], ["Si", 0.8333, 0.5, 0.1732], ["Si", 0.0, 0.8333, 0.1732], ["Si", 0.0, 0.3333, 0.1732], ["C", 1.0, 0.5, 0.1875], ["C", 0.1667, 0.8333, 0.1875], ["C", 0.0, 0.0, 0.1875], ["C", 0.1667, 0.3333, 0.1875], ["C", 0.3333, 0.6667, 0.1875], ["C", 0.3333, 0.1667, 0.1875], ["C", 0.5, 0.5, 0.1875], ["C", 0.6667, 0.8333, 0.1875], ["C", 0.5, 1.0, 0.1875], ["C", 0.6667, 0.3333, 0.1875], ["C", 0.8333, 0.6667, 0.1875], ["C", 0.8333, 0.1667, 0.1875], ["Si", 1.0, 0.5, 0.2309], ["Si", 0.1667, 0.8333, 0.2309], ["Si", 0.0, 0.0, 0.2309], ["Si", 0.1667, 0.3333, 0.2309], ["Si", 0.3333, 0.6667, 0.2309], ["Si", 0.3333, 0.1667, 0.2309], ["Si", 0.5, 0.5, 0.2309], ["Si", 0.6667, 0.8333, 0.2309], ["Si", 0.5, 1.0, 0.2309], ["Si", 0.6667, 0.3333, 0.2309], ["Si", 0.8333, 0.6667, 0.2309], ["Si", 0.8333, 0.1667, 0.2309], ["C", 0.1667, 0.6667, 0.2454], ["C", 0.3333, 0.0, 0.2454], ["C", 0.1667, 0.1667, 0.2454], ["C", 0.3333, 0.5, 0.2454], ["C", 0.5, 0.8333, 0.2454], ["C", 0.5, 0.3333, 0.2454], ["C", 0.6667, 0.6667, 0.2454], ["C", 0.8333, 0.0, 0.2454], ["C", 0.6667, 0.1667, 0.2454], ["C", 0.8333, 0.5, 0.2454], ["C", 0.0, 0.8333, 0.2454], ["C", 0.0, 0.3333, 0.2454], ["H", 0.1667, 0.6667, 0.2699], ["H", 0.3333, 0.0, 0.2699], ["H", 0.1667, 0.1667, 0.2699], ["H", 0.3333, 0.5, 0.2699], ["H", 0.5, 0.8333, 0.2699], ["H", 0.5, 0.3333, 0.2699], ["H", 0.6667, 0.6667, 0.2699], ["H", 0.8333, 0.0, 0.2699], ["H", 0.6667, 0.1667, 0.2699], ["H", 0.8333, 0.5, 0.2699], ["H", 0.0, 0.8333, 0.2699], ["H", 0.0, 0.3333, 0.2699], ["O", 0.8647, 0.3932, 0.8243], ["O", 0.7448, 0.0835, 0.7818], ["Zr", 0.8107, 0.8013, 0.6985], ["O", 0.6855, 0.1674, 0.9116], ["Zr", 0.0839, 0.5007, 0.7619], ["O", 0.076, 0.8505, 0.9052], ["O", 0.6876, 0.3271, 0.9639], ["O", 0.4961, 0.41, 0.7309], ["O", 0.0298, 0.3495, 0.7195], ["O", 0.726, 0.8709, 0.8358], ["O", 0.768, 0.6866, 0.8897], ["Zr", 0.4812, 0.5877, 0.7494], ["O", 0.8988, 0.5126, 0.7694], ["O", 0.4853, 0.4825, 0.8889], ["Zr", 0.6413, 0.9676, 0.9322], ["O", 0.2137, 0.3884, 0.8371], ["O", 0.988, 0.5014, 0.6678], ["O", 0.6071, 0.3761, 0.8513], ["O", 0.494, 0.4896, 0.6642], ["Ti", 0.6472, 0.5637, 0.8604], ["O", 0.0927, 0.6218, 0.9151], ["O", 0.1644, 0.1787, 0.712], ["Ti", 0.6749, 0.738, 0.8055], ["O", 0.5903, 0.0001, 0.7287], ["O", 0.3302, 0.5113, 0.7129], ["O", 0.3255, 0.1752, 0.6649], ["Ti", 0.8123, 0.4819, 0.6884], ["O", 0.2981, 0.6967, 0.8685], ["O", 0.3871, 0.0874, 0.7166], ["Ti", 0.2968, 0.8568, 0.8068], ["O", 0.2796, 0.4908, 0.7732], ["Ti", 0.0151, 0.942, 0.7691], ["Zr", 0.3463, 0.537, 0.8659], ["Ti", 0.2177, 0.328, 0.7991], ["O", 0.6372, 0.5802, 0.7754], ["O", 0.3444, 0.9257, 0.8989], ["Ti", 0.1654, 0.0204, 0.8295], ["O", 0.3447, 0.0461, 0.7985], ["Zr", 0.8956, 0.6588, 0.9182], ["O", 0.0243, 0.8873, 0.7278], ["Zr", 0.3758, 0.3587, 0.9278], ["O", 0.6162, 0.2849, 0.7882], ["Zr", 0.3604, 0.3507, 0.695], ["O", 0.1549, 0.6573, 0.7967], ["O", 0.8296, 0.8767, 0.7773], ["Ti", 0.1803, 0.5291, 0.694], ["O", 0.5563, 0.7745, 0.7778], ["O", 0.5174, 0.027, 0.667], ["O", 0.525, 0.6088, 0.8371], ["Zr", 0.2573, 0.0109, 0.9287], ["Ti", 0.8552, 0.2291, 0.8106], ["Ti", 0.608, 0.2597, 0.886], ["O", 0.1192, 0.1126, 0.7932], ["O", 0.308, 0.1705, 0.846], ["Ti", 0.4732, 0.2377, 0.8163], ["O", 0.8858, 0.1577, 0.8456], ["O", 0.2972, 0.6383, 0.9622], ["O", 0.0542, 0.8391, 0.7957], ["Zr", 0.9444, 0.6046, 0.8168], ["O", 0.3368, 0.176, 0.9626], ["O", 0.8608, 0.1716, 0.6675], ["Ti", 0.5616, 0.1182, 0.7044], ["O", 0.9862, 0.3286, 0.9194], ["O", 0.5045, 0.9926, 0.9611], ["O", 0.6661, 0.3465, 0.6641], ["O", 0.9913, 0.6401, 0.8617], ["O", 0.8434, 0.6648, 0.9611], ["Ti", 0.4589, 0.9172, 0.8656], ["O", 0.6958, 0.8259, 0.6658], ["O", 0.1679, 0.3341, 0.9622], ["O", 0.7108, 0.3173, 0.7179], ["O", 0.8232, 0.1516, 0.9618], ["Ti", 0.8536, 0.9911, 0.8633], ["O", 0.1874, 0.162, 0.9144], ["O", 0.8438, 0.0141, 0.9067], ["O", 0.5478, 0.1149, 0.8562], ["Ti", 0.1594, 0.7504, 0.882], ["O", 0.0001, 0.9909, 0.6684], ["Ti", 0.9903, 0.1831, 0.699], ["O", 0.1701, 0.853, 0.6661], ["O", 0.8327, 0.6566, 0.6647], ["O", 0.7806, 0.6473, 0.8251], ["O", 0.6618, 0.8391, 0.9618], ["O", 0.9843, 0.4758, 0.9636], ["Zr", 0.0119, 0.1546, 0.9328], ["O", 0.1818, 0.8615, 0.9622], ["O", 0.7945, 0.5938, 0.7179], ["O", 0.6431, 0.7547, 0.7252], ["Zr", 0.6845, 0.4334, 0.7549], ["O", 0.1637, 0.6305, 0.725], ["O", 0.4572, 0.2256, 0.909], ["Zr", 0.1879, 0.9996, 0.6965], ["O", 0.3028, 0.6537, 0.6653], ["O", 0.5735, 0.8809, 0.8891], ["Ti", 0.6983, 0.9473, 0.7527], ["O", 0.0116, 0.9812, 0.8539], ["O", 0.2241, 0.8779, 0.8437], ["Ti", 0.1515, 0.5095, 0.9363], ["O", 0.4505, 0.8678, 0.8233], ["O", 0.1662, 0.343, 0.667], ["O", 0.8632, 0.0222, 0.7224], ["O", 0.0224, 0.3097, 0.7876], ["O", 0.3952, 0.3359, 0.7976], ["O", 0.7796, 0.435, 0.907], ["Ti", 0.8166, 0.3241, 0.9361], ["O", 0.0022, 0.0112, 0.9634], ["O", 0.4904, 0.4859, 0.9618], ["O", 0.2646, 0.4663, 0.9096]]}, "definitions": "The barrier for holes is the channel's valence edge less the insulator's, and that for electrons is the insulator's conduction edge less the channel's. By our own rule, the glass's valence edge passes over one filled level for every 20 anions, which in oxides usually puts it 0.2 to 0.7 eV under the highest, and with nitrogen can put it further. Its conduction edge passes over up to as many empty levels that are spread over fewer than ten atoms.", "run_times": ["r²SCAN and HSE06 on the channel's crystal (8 atoms): 8 s on 16 vCPUs (Intel Xeon).", "melt, quench and vibrations of the glass with PET-MAD, 6 runs (105 atoms): 2,243 to 2,755 s each on 4 vCPUs (AMD EPYC).", "r²SCAN relaxation of the glass in the DFT code, 6 runs (105 atoms): 144 to 437 s each on 16 vCPUs (AMD EPYC, Intel Xeon).", "levels of the glass in the DFT code, once with HSE06 and twice with dielectric-dependent PBE0, 6 runs (105 atoms): 324 to 544 s each on 16 vCPUs (AMD EPYC, Intel Xeon).", "melt and quench of the insulator on the channel with PET-MAD, 10 runs (276 atoms): 504 to 1,427 s each on 16 vCPUs (AMD EPYC, Intel Xeon).", "r²SCAN relaxation of the stack in the DFT code, 10 runs (372 atoms): 204 to 576 s each on 16 vCPUs (Intel Xeon)."]}